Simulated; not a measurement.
{"formula": "Tl3NbS4", "space_group": "I-43m", "property": "refractive index and optical absorption", "method": {"name": "r²SCAN+rVV10 by independent particles, moved to HSE06's gap, without excitons, local fields, phonons or spin–orbit coupling", "program": "dft", "known_error": "In our tests on 54 crystals with direct gaps over 1.2 eV, it missed the refractive index measured below the gap by 3% on average, while Abbe numbers were about a quarter too high, and absorption near the edge was often only half the measured."}, "notes": ["If p, d or f levels of Tl form a band edge, spin–orbit coupling mixes them, which can brighten a weak or forbidden transition, though not one that parity forbids.", "The onsets share the error of HSE06's gap. In our tests on 56 compounds of Tl, Pb or Bi, HSE06 without spin–orbit coupling missed the measured gap by 0.5 eV on average, and was usually too wide.", "The remaining notes are on the crystal's structure and ground state.", "The gap in r²SCAN+rVV10 is typically 20 to 30% too narrow, by our tests.", "With spin–orbit coupling a gap in r²SCAN+rVV10 is usually too narrow, so it needn't be nearer the real one than the gap without."], "caution": "Some of these results are doubtful; see the notes after them.", "values": {"refractive_index_at_long_wavelengths": 2.66, "electronic_permittivity": 7.05, "refractive_index_at_589_nm": 2.89, "abbe_number": 8.7, "onset_of_direct_absorption_at_1_per_μm_eV": 3.13, "onset_above_band_gap_eV": 0.0, "onset_of_direct_absorption_at_10_per_μm_eV": 3.37, "direct_absorption_at_589_nm_per_μm": 0, "efficiency_of_an_ideal_solar_cell_0.5_μm_thick_by_direct_absorption_percent": 3.2}, "structure": {"cell": {"a": 7.638}, "sites": [["Tl", "6b", 0, 0.5, 0.5], ["Nb", "2a", 0, 0, 0], ["S", "8c", 0.1726, 0.1726, 0.1726]], "relaxed_in": "r²SCAN+rVV10", "starting_structure": "a calculated one from the Materials Project"}, "ground_state": {"method": "r²SCAN+rVV10", "program": "dft", "energy_above_hull_meV_per_atom": 0, "magnetic_order": "none"}, "notes_on_the_results": {"notes": ["Every transition is moved up by 0.53 eV, which makes the least direct gap 3.13 eV, as in HSE06. That is also its band gap.", "The transition across r²SCAN+rVV10's least direct gap, at N, is weak: its Kane energy 2|p|²/m is 0.67 eV, as a mean over polarisations. The first transition at that point whose mean Kane energy is 1 eV or more lies 0.59 eV higher.", "Up to 10 eV, the mean ε₂, smoothed, has peaks of 15 at 4.0 eV, 11 at 5.6 eV, 10 at 6.4 eV and 2.2 at 9.5 eV.", "Sunlight (AM1.5G) offers 1.3 mA/cm² above the band gap of 3.13 eV, of which a film 500 nm thick on a mirror, with no reflection at its front, absorbs 1.2. With only the radiative loss of a perfect absorber with that gap, a film's efficiency would be 3.2%.", "Spin–orbit coupling, which is left out, narrows the least direct gap by 0.20 eV, and may move the onsets by as much. A solar cell's efficiency could be far from this one."]}, "run_times": {"this_property": ["HSE06 single point with band energies (8 atoms, 4×4×4 k-mesh, bands at 1 k-point): 27 s on 16 vCPUs (Intel Xeon 6975P-C).", "r²SCAN+rVV10 single point with independent-particle optics, 2 runs (8 atoms, 5×5×5 k-mesh): 15 s (1 k-point for the optics, 23 empty bands) and 56 s (46 empty bands) on 4 vCPUs (AMD EPYC).", "Together these used 12 vCPU-minutes."]}}